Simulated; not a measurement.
{"formula": "Sc2ZrPdO", "space_group": "P4/mmm", "property": "plasma frequency and Fermi velocity", "method": {"name": "r²SCAN", "program": "The DFT code and BoltzTraP2 26.3.1", "known_error": "In our tests on 28 metals, its plasma frequencies missed the measured ones by 13% in the median and were mostly too high, most of all in the magnets Fe and FeSn, at 1.7 and 2.6 times the measured."}, "notes": ["BoltzTraP2 interpolated the bands from 231 irreducible k-points. The sums over the Fermi surface are at 300 K, without spin–orbit coupling. The plasma frequency is Drude's, unscreened. All electrons are taken to have one mean free path λ, which isn't calculated. Correlations that make electrons heavier are left out."], "values": {"plasma_frequency_eV": 3.77, "rms_fermi_velocity_1e5_m_per_s": 3.17, "resistivity_times_mean_free_path_1e-16_ohm_m2": 12.5, "lowest_plasma_frequency_eV": 3.76, "highest_plasma_frequency_eV": 3.78, "resistivity_times_mean_free_path_along_best_axis_1e-16_ohm_m2": 12.1, "resistivity_times_mean_free_path_along_worst_axis_1e-16_ohm_m2": 13.2}, "structure": {"cell": {"a": 4.311, "c": 4.446}, "sites": [["Sc", "2e", 0, 0.5, 0.5], ["Zr", "1a", 0, 0, 0], ["Pd", "1c", 0.5, 0.5, 0], ["O", "1b", 0, 0, 0.5]], "relaxed_in": "r²SCAN", "starting_structure": "a calculated one from the Alexandria database"}, "ground_state": {"method": "r²SCAN", "program": "dft", "energy_above_hull_meV_per_atom": 126, "magnetic_order": "none"}, "notes_on_the_results": {"notes": ["The plasma frequency is 3.78 eV in the ab plane and 3.76 along c, with a root mean square of 3.77. On their own k-mesh, these sums have 0.89 states per eV and atom at the Fermi level.", "The resistivity times λ is 12.1 × 10⁻¹⁶ Ω m² in the ab plane and 13.2 along c, with a harmonic mean of 12.5."]}, "run_times": {"this_property": ["r²SCAN single point with band energies, 3 runs (5 atoms, 588 k-points): from 15 s (bands at 320 k-points) to 21 s (bands at 231 k-points) on 4 vCPUs, summing to 54 s.", "BoltzTraP2, band interpolation and Boltzmann transport, 2 runs (5 atoms, 5 bands): 5 s (100 irreducible k-points) and 5 s (231 irreducible k-points) on 4 vCPUs (AMD EPYC).", "Together these used 4.3 vCPU-minutes."]}}